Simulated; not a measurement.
{"formula": "Re7B3", "space_group": "P6_3mc", "property": "relaxed structure and formation energy", "method": {"name": "r²SCAN", "program": "our DFT code", "known_error": "On alloys and other crystals with few anions or none in our tests, it missed measured formation enthalpies by 0.05 eV per atom and volumes by 1.5% on average. Its competing phases and elements may have used any of our builds. Put on one zero, their energies agreed within 0.13 meV per atom in nine of ten, but about one magnetic run in fifty ended in another state."}, "notes": ["A learned potential took the relaxation's first steps, and DFT finished it. No distortion of lower symmetry was looked for, except any that an order of spins or orbitals brings, so the crystal may be unstable against one.", "The values with spin–orbit coupling rest on a further run, with no atom moved. All the others leave it out. In our tests on six compounds, our DFT code and VASP differed by 0.01 eV per atom on average in the coupling's effect on the formation energy.", "The hull is built from a list of measured and predicted phases of these elements, in the same method. Most of those were relaxed by a learned potential and then loosely by DFT, which in a few left the potential's cell as it was.", "In our tests the cohesive energies of 22 transition metals missed by 0.4 eV per atom on average, and a compound carries its elements' errors in proportion.", "The states at the Fermi level are averaged over about 0.1 eV.", "A label such as Re1 counts that element's sites, in the structure's order.", "The formation energy is relative to hcp Re and α-rhombohedral B.", "Our list of phases has no other structure of this formula, so none was compared."], "structure": {"cell": {"a": 7.5, "c": 4.888}, "sites": [["Re", "2b", "1/3", "2/3", 0], ["Re", "6c", 0.1227, 0.8773, 0.1665], ["Re", "6c", 0.4544, 0.5456, 0.4632], ["B", "6c", 0.1898, 0.8102, 0.7549]], "relaxed_in": "r²SCAN", "before_relaxation": {"source": "a calculated one from the Materials Project", "space_group": "P6_3mc", "cell": {"a": 7.521, "c": 4.894}, "sites": [["Re", "2b", "1/3", "2/3", 0], ["Re", "6c", 0.1228, 0.8772, 0.1682], ["Re", "6c", 0.4541, 0.5459, 0.4659], ["B", "6c", 0.1894, 0.8106, 0.7565]]}}, "values": {"formation_energy_eV_per_atom": -0.242, "energy_above_hull_meV_per_atom": 12, "cohesive_energy_eV_per_atom": 7.38, "band_gap_eV": 0.0, "states_at_fermi_level_per_eV_per_atom": 0.47, "unenhanced_sommerfeld_coefficient_mJ_per_K2_per_mol_of_atoms": 1.12, "density_g_per_cm3": 18.63, "volume_Å3_per_atom": 11.91, "magnetic_order": "none", "formation_energy_with_spin_orbit_eV_per_atom": -0.203, "band_gap_with_spin_orbit_eV": 0.0, "states_at_fermi_level_with_spin_orbit_per_eV_per_atom": 0.51, "dimensions_of_bonding": 3, "is_polar": true, "nearest_neighbours_Å": {"Re–B": 2.19}, "neighbours": {"Re1": "3 B at 2.22 Å and 12 Re (6 at 2.76, 3 at 2.85 and 3 at 3.06 Å)", "Re2": "3 B (1 at 2.19 and 2 at 2.21 Å) and 11 Re at 2.76 to 2.92 Å", "Re3": "4 B (2 at 2.25 and 2 at 2.64 Å, the nearest two 92° apart) and 11 Re at 2.72 to 3.06 Å", "B": "8 Re (6 at 2.19 to 2.25 and 2 at 2.64 Å)"}, "lowest_mixture_of_other_formulas": [{"formula": "Re3B", "space_group": "Cmcm", "share_of_atoms": 0.88, "formation_energy_eV_per_atom": -0.226, "structure_is_from": "the Materials Project"}, {"formula": "ReB2", "space_group": "P6_3/mmc", "share_of_atoms": 0.12, "formation_energy_eV_per_atom": -0.459, "structure_is_from": "the Materials Project"}], "energy_above_that_mixture_meV_per_atom": 12}, "measured": ["The measured bulk modulus is 391 GPa, by x-ray diffraction under pressure, on a phase-pure sample (Neun et al., Solid State Sciences, 2018).", "The measured hardness is 14.1 GPa, a Vickers hardness, under 98 N, by indentation (Neun et al., Solid State Sciences, 2018).", "The measured Debye temperature is 440 K, from the heat capacity, on a polycrystal (Shang et al., arXiv:2105.07661, 2021).", "The measured heat capacity is 21 J/(K·mol of atoms), at 298 K, by microcalorimetry (Neun et al., Solid State Sciences, 2018).", "The measured standard entropy is 26.7 J/(K·mol of atoms), at 298 K, by microcalorimetry (Neun et al., Solid State Sciences, 2018).", "The measured electron–phonon coupling is 0.54, by McMillan's formula, on a polycrystal (Sharma et al., arXiv:2011.13463, 2020).", "The measured superconducting critical temperature is 3.3 K, by magnetic susceptibility, on a polycrystal (Shang et al., arXiv:2105.07661, 2021).", "The measured Sommerfeld coefficient is 21.5 mJ/K² per mole of formula units, from the heat capacity, on a polycrystal (Shang et al., arXiv:2105.07661, 2021).", "Measured: Sommerfeld coefficient 2.15 mJ/(K² mol of atoms) (from the heat capacity, on a polycrystal).", "Measured: band gap 0 eV (a metal, no gap).", "Measured: density 18.63 g/cm³ (hexagonal, theoretical density from lattice)."], "notes_on_the_results": {"notes": ["The relaxed crystal is itself among the listed phases, one from the Materials Project, and the Materials Project or the COD lists a sample in its space group.", "No lower state came from starting with parallel or opposed spins."]}, "run_times": {"relaxation_and_ground_state": ["Our DFT code, r²SCAN single point, 6 runs (20 atoms): from 17 s (175 k-points, light settings) to 31 s (175 k-points, spin-polarised, light settings) on 4 vCPUs (AMD EPYC), summing to 2.6 min.", "Our DFT code, r²SCAN single point, 6 runs (20 atoms): from 13 s (490 k-points) to 23 s (175 k-points, spin-polarised, light settings) on 16 vCPUs (AMD EPYC), summing to 1.7 min.", "Our DFT code, r²SCAN relaxation (20 atoms, 200 k-points, 6 steps): 14 s on 16 vCPUs (AMD EPYC).", "Our DFT code, r²SCAN single point with band energies (20 atoms, 216 k-points, bands at 108 k-points): 18 s on 16 vCPUs (AMD EPYC).", "Our DFT code, r²SCAN single point with density of states (20 atoms, 96 k-points, 768-point k-mesh for the density of states): 13 s on 16 vCPUs (AMD EPYC).", "Our DFT code, r²SCAN+SOC single point with density of states (20 atoms, 96 k-points, 768-point k-mesh for the density of states): 41 s on 16 vCPUs (AMD EPYC).", "Together these used 60 vCPU-minutes."]}}